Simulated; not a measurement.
{"material": "amorphous SiO₂/largely crystalline HfO₂ with an oxide layer of 75% Lu and 25% Ba", "family": "dipole layers between amorphous silica and largely crystalline hafnia", "design": {"dopant": "Lu", "codopant": "Ba", "share": 25}, "added_cations_1e14_per_cm2": {"Ba": 1.81, "Lu": 5.44}, "method": "Learned potentials made this structure. NEP89 quenched the two films, and PET-MAD relaxed them, and then, with every mass set to 25 u, melted the middle of the stack at 5000 K, held it at 3200 K for 4.5 ps, cooled it to 1400 K in 9 ps and then to 100 K, and relaxed it. r²SCAN at 500 eV (PAW, Γ point, dipole correction) then relaxed it for up to 12 steps, towards 0.12 eV/Å. Atoms tagged 0 stayed where the potentials put them, and those tagged 2 moved as one body. The undoped stacks' and crystalline oxides' values were calculated beforehand in the DFT code, with the same PAW files. A threshold shift is the vacuum step of a blank, which is the same stack with a layer of HfO₂, less this stack's.", "check_against_measurements": "This method missed its check: for six elements, differences between mean shifts were 0.32 V off, where 0.25 was allowed and predicting no change gives 0.44. That supports a large change's direction, and not its size. The other quantities are unchecked. No measured shift was compared for Ba. No measured shift was compared for Lu.", "limits": "There is no silicon channel, gate metal or fixed charge, and the layer was put at the interface by hand. The potentials have no explicit long-range electrostatics. PET-MAD's energies favour large dipoles more than r²SCAN's do, so it probably exaggerates differences between layers. The slab's free faces can set its gap. The melt's height is fixed by an assumed volume for each oxide, which the added thickness mostly repeats.", "note": "This is one small glass. Its step scatters from glass to glass by 0.6 to 1.2 V, depending on the layer, so only the mean of many is a prediction. A state's shares are as the DFT code divides it among the atoms, and another division would give other shares.", "zero_of_the_shifts": "The blank only adds HfO₂ to HfO₂, which should shift nothing, yet its vacuum step lies 0.26 ± 0.05 V from that of the stack with no layer, for an unknown cause. So the zero of these shifts is unsure by about that much, and those from the blank were mostly more negative than the measured ones.", "threshold_shift_of_all_cells_V": {"mean": -0.548, "standard_error": 0.073, "cells": 128, "mean_from_the_stack_with_no_layer": -0.284}, "r2SCAN": {"vacuum_step_hafnia_less_silica_eV": 0.443, "slab_gap_eV": 3.519, "highest_filled_state_shares": {"O": 0.94, "Si": 0.0, "Hf": 0.06, "Lu": 0.0, "Ba": 0.0}, "lowest_empty_state_shares": {"O": 0.74, "Si": 0.18, "Hf": 0.01, "Lu": 0.02, "Ba": 0.05}, "threshold_shift_V": -2.22, "largest_force_left_eV_per_angstrom": 0.073, "dopants": {"Ba": {"effective_coordination_number": 5.89, "oxygen_bond_angstrom": 2.762, "share_of_its_oxygens_on_Si": 0.54, "share_of_its_oxygens_on_Hf": 0.46}, "Lu": {"effective_coordination_number": 5.69, "oxygen_bond_angstrom": 2.229, "share_of_its_oxygens_on_Si": 0.41, "share_of_its_oxygens_on_Hf": 0.67}}, "Si_O_Si_bridges": 41, "oxygens_on_one_Si": 14, "O_O_bonds": 0}, "structure_from_the_learned_potentials": {"cell_angstrom": [10.5, 10.5, 30.0], "elements": "O O Si O Si Si Si O O O O Si O O O O O O O Si O Si O Si O Si Si O O Si O Si O O O O O Si O O Si O Si Si O O Si O O O O Si Si O O O Si O Si O O O O O O O O Si O Si Si O O O O O Hf O O Hf Hf Hf O O Hf O O O O O Hf O O Hf Hf Hf Hf O O O O O Hf O Hf O O O Hf O O O O O O O Hf Hf Hf Hf Hf O Hf Hf O O O O O O Hf O O Hf O O O Hf O O Hf O O O O O Lu O Lu Ba O Lu O O O O Lu Ba Lu O O Lu O", "tags": "1010111001001001011010101001001001000011101110100000010011100111011000101121211111112112222112121211112112212112222211111121211111112111122111111111111111111111111", "positions_angstrom": [[3.673, 1.408, 10.247], [4.858, 1.587, 7.856], [4.973, 6.861, 9.743], [4.294, 5.002, 6.934], [1.008, 1.807, 13.084], [6.723, 2.6, 12.26], [3.769, 1.452, 11.888], [9.667, 4.363, 6.339], [8.791, 8.791, 8.482], [2.402, 2.328, 12.295], [9.619, 6.216, 8.002], [8.195, 3.984, 6.959], [4.136, 5.964, 10.835], [8.882, 0.385, 5.387], [7.023, 5.058, 6.603], [9.386, 3.047, 10.753], [2.601, 3.229, 6.123], [5.152, 2.199, 12.392], [7.801, 1.372, 12.026], [2.325, 1.642, 6.223], [8.594, 3.021, 16.199], [7.65, 1.052, 6.233], [0.055, 1.075, 11.962], [9.894, 7.629, 8.738], [6.199, 9.371, 13.026], [5.708, 5.776, 7.191], [1.197, 8.036, 6.462], [2.71, 6.178, 15.638], [0.794, 8.129, 8.06], [0.125, 5.529, 6.908], [5.764, 7.97, 10.625], [8.999, 10.402, 8.488], [2.305, 1.253, 7.826], [5.461, 6.842, 12.956], [0.942, 1.291, 5.481], [7.701, 0.554, 7.785], [5.988, 5.991, 8.779], [3.509, 1.893, 8.733], [7.918, 7.608, 12.079], [6.929, 8.518, 15.695], [3.915, 6.494, 12.391], [0.524, 9.231, 5.61], [6.359, 8.083, 12.16], [8.373, 1.364, 16.372], [9.639, 0.469, 15.993], [8.339, 3.732, 8.556], [3.374, 4.94, 14.796], [3.242, 3.494, 8.743], [4.696, 9.592, 7.299], [5.389, 7.23, 6.529], [7.774, 2.646, 6.18], [4.857, 0.524, 6.598], [4.173, 8.086, 7.207], [9.787, 5.833, 12.682], [3.883, 7.493, 8.701], [3.593, 0.827, 5.614], [8.146, 3.949, 10.131], [3.718, 0.047, 12.58], [9.019, 6.595, 11.484], [1.544, 5.079, 7.568], [6.196, 0.616, 5.7], [8.311, 5.482, 10.538], [3.274, 5.177, 13.159], [10.022, 7.327, 10.364], [0.556, 6.672, 5.842], [9.132, 0.452, 9.969], [2.815, 7.622, 12.448], [10.387, 0.167, 5.967], [2.803, 8.039, 6.346], [2.924, 4.26, 7.338], [9.2, 1.458, 11.213], [10.269, 0.291, 7.578], [5.052, 2.727, 21.202], [8.601, 1.156, 21.816], [6.122, 4.515, 22.789], [5.474, 0.858, 19.009], [1.847, 6.262, 23.766], [1.93, 4.508, 19.051], [4.257, 8.251, 14.962], [1.57, 6.438, 19.882], [5.954, 6.842, 15.307], [3.839, 0.835, 17.729], [4.968, 4.877, 15.027], [8.504, 7.979, 21.708], [9.532, 1.013, 23.544], [4.807, 4.661, 19.532], [7.41, 2.671, 20.15], [6.12, 1.015, 22.796], [8.318, 2.763, 23.89], [3.176, 8.013, 23.727], [7.01, 6.267, 22.171], [4.907, 9.518, 17.317], [2.049, 6.773, 17.904], [1.847, 9.759, 23.769], [4.133, 8.056, 21.892], [7.01, 2.764, 22.171], [3.216, 8.136, 16.784], [8.316, 6.257, 23.886], [7.468, 6.002, 20.258], [2.309, 9.707, 17.979], [6.79, 3.416, 10.824], [10.113, 5.842, 19.302], [9.534, 4.513, 23.531], [7.565, 5.626, 15.221], [5.726, 2.913, 19.088], [3.172, 1.011, 23.717], [0.095, 2.755, 22.827], [4.996, 6.306, 21.445], [7.01, 9.765, 22.174], [8.459, 4.422, 21.918], [2.463, 5.979, 21.755], [8.316, 9.759, 23.897], [0.094, 6.26, 22.83], [0.094, 9.759, 22.839], [6.12, 8.015, 22.798], [0.807, 4.508, 24.604], [4.142, 4.513, 21.898], [4.054, 1.008, 21.85], [6.672, 9.688, 18.448], [9.004, 4.556, 18.034], [6.071, 6.112, 18.762], [2.001, 1.949, 17.652], [9.532, 8.013, 23.54], [8.859, 7.48, 19.642], [3.174, 4.515, 23.716], [3.011, 7.969, 20.119], [0.292, 0.598, 19.927], [2.55, 9.815, 21.89], [1.358, 0.625, 14.085], [5.025, 6.728, 17.087], [1.785, 4.872, 17.052], [5.024, 9.776, 21.398], [0.807, 1.013, 24.613], [8.871, 1.248, 19.784], [6.901, 4.163, 17.896], [1.598, 8.795, 15.663], [10.368, 4.981, 16.533], [1.846, 2.76, 23.764], [0.806, 8.007, 24.611], [7.534, 10.161, 20.245], [1.767, 9.674, 19.951], [8.635, 8.913, 18.263], [3.54, 0.376, 15.718], [2.608, 2.824, 21.82], [7.261, 3.412, 13.554], [8.041, 6.404, 17.907], [5.582, 10.065, 14.982], [6.945, 1.191, 15.561], [2.656, 9.261, 13.806], [9.398, 7.974, 16.035], [7.949, 1.025, 17.925], [9.116, 4.351, 14.346], [9.84, 2.966, 19.012], [0.374, 8.139, 20.033], [6.184, 8.018, 19.35], [0.248, 3.158, 13.528], [1.47, 2.488, 19.68], [1.304, 4.643, 11.376], [1.282, 0.462, 16.207], [2.544, 3.755, 15.485], [3.051, 0.927, 19.919], [6.332, 3.415, 15.811], [4.868, 2.587, 17.228]]}, "structure_after_r2SCAN": {"cell_angstrom": [10.5, 10.5, 30.0], "elements": "O O Si O Si Si Si O O O O Si O O O O O O O Si O Si O Si O Si Si O O Si O Si O O O O O Si O O Si O Si Si O O Si O O O O Si Si O O O Si O Si O O O O O O O O Si O Si Si O O O O O Hf O O Hf Hf Hf O O Hf O O O O O Hf O O Hf Hf Hf Hf O O O O O Hf O Hf O O O Hf O O O O O O O Hf Hf Hf Hf Hf O Hf Hf O O O O O O Hf O O Hf O O O Hf O O Hf O O O O O Lu O Lu Ba O Lu O O O O Lu Ba Lu O O Lu O", "tags": "1010111001001001011010101001001001000011101110100000010011100111011000101121211111112112222112121211112112212112222211111121211111112111122111111111111111111111111", "positions_angstrom": [[3.734, 1.404, 10.224], [4.858, 1.587, 7.856], [4.993, 6.873, 9.728], [4.294, 5.002, 6.934], [1.133, 1.792, 13.022], [6.827, 2.553, 12.249], [3.87, 1.412, 11.865], [9.667, 4.363, 6.339], [8.791, 8.791, 8.482], [2.546, 2.324, 12.293], [9.619, 6.216, 8.002], [8.195, 3.984, 6.959], [4.192, 5.934, 10.784], [8.882, 0.385, 5.387], [7.023, 5.058, 6.603], [9.465, 3.043, 10.711], [2.601, 3.229, 6.123], [5.27, 2.106, 12.387], [7.94, 1.354, 12.038], [2.325, 1.642, 6.223], [8.725, 2.942, 16.04], [7.65, 1.052, 6.233], [0.215, 1.085, 11.848], [9.894, 7.629, 8.738], [6.277, 9.396, 12.904], [5.708, 5.776, 7.191], [1.197, 8.036, 6.462], [2.834, 6.102, 15.518], [0.794, 8.129, 8.06], [0.125, 5.529, 6.908], [5.816, 7.987, 10.558], [8.999, 10.402, 8.488], [2.305, 1.253, 7.826], [5.547, 6.83, 12.864], [0.942, 1.291, 5.481], [7.701, 0.554, 7.785], [5.988, 5.991, 8.779], [3.509, 1.893, 8.733], [7.981, 7.603, 12.032], [7.036, 8.488, 15.57], [3.999, 6.456, 12.343], [0.524, 9.231, 5.61], [6.424, 8.082, 12.086], [8.489, 1.292, 16.184], [9.741, 0.387, 15.793], [8.339, 3.732, 8.556], [3.507, 4.858, 14.706], [3.242, 3.494, 8.743], [4.696, 9.592, 7.299], [5.389, 7.23, 6.529], [7.774, 2.646, 6.18], [4.857, 0.524, 6.598], [4.173, 8.086, 7.207], [9.893, 5.84, 12.642], [3.883, 7.493, 8.701], [3.593, 0.827, 5.614], [8.198, 3.93, 10.137], [3.785, -0.028, 12.467], [9.08, 6.578, 11.468], [1.544, 5.079, 7.568], [6.196, 0.616, 5.7], [8.355, 5.463, 10.536], [3.403, 5.109, 13.074], [10.061, 7.326, 10.344], [0.556, 6.672, 5.842], [9.172, 0.444, 9.958], [2.866, 7.553, 12.379], [10.387, 0.167, 5.967], [2.803, 8.039, 6.346], [2.924, 4.26, 7.338], [9.312, 1.458, 11.192], [10.269, 0.291, 7.578], [5.264, 2.634, 21.029], [8.814, 1.073, 21.614], [6.337, 4.427, 22.592], [5.638, 0.768, 18.851], [2.062, 6.174, 23.569], [2.069, 4.437, 18.907], [4.361, 8.173, 14.835], [1.744, 6.363, 19.732], [6.076, 6.805, 15.217], [3.98, 0.751, 17.598], [5.098, 4.826, 14.928], [8.704, 7.897, 21.51], [9.748, 0.925, 23.346], [4.945, 4.546, 19.379], [7.601, 2.596, 19.954], [6.336, 0.927, 22.599], [8.534, 2.675, 23.693], [3.392, 7.925, 23.53], [7.225, 6.179, 21.974], [5.039, 9.443, 17.175], [2.171, 6.692, 17.757], [2.063, 9.671, 23.572], [4.346, 7.965, 21.693], [7.226, 2.676, 21.974], [3.339, 8.052, 16.674], [8.532, 6.169, 23.689], [7.686, 5.885, 20.064], [2.446, 9.626, 17.831], [6.855, 3.354, 10.802], [10.274, 5.787, 19.107], [9.749, 4.425, 23.334], [7.7, 5.634, 15.078], [5.898, 2.818, 18.927], [3.388, 0.923, 23.52], [0.311, 2.667, 22.63], [5.235, 6.224, 21.201], [7.226, 9.677, 21.977], [8.696, 4.326, 21.713], [2.702, 5.923, 21.575], [8.531, 9.671, 23.699], [0.31, 6.172, 22.633], [0.31, 9.671, 22.642], [6.335, 7.927, 22.6], [1.023, 4.42, 24.406], [4.362, 4.43, 21.7], [4.278, 0.912, 21.664], [6.831, 9.613, 18.268], [9.134, 4.501, 17.93], [6.219, 6.04, 18.655], [2.146, 1.864, 17.518], [9.748, 7.925, 23.342], [9.037, 7.431, 19.45], [3.39, 4.427, 23.518], [3.199, 7.884, 19.914], [0.464, 0.513, 19.749], [2.774, 9.717, 21.705], [1.434, 0.59, 14.01], [5.157, 6.666, 16.989], [1.878, 4.804, 16.918], [5.238, 9.684, 21.208], [1.022, 0.925, 24.416], [9.053, 1.169, 19.584], [7.04, 4.101, 17.745], [1.686, 8.704, 15.555], [10.458, 4.92, 16.363], [2.061, 2.672, 23.567], [1.021, 7.919, 24.414], [7.724, 10.089, 20.046], [1.934, 9.59, 19.807], [8.815, 8.861, 18.073], [3.627, 0.26, 15.567], [2.816, 2.745, 21.622], [7.357, 3.406, 13.503], [8.169, 6.35, 17.736], [5.662, 10.024, 14.876], [7.055, 1.134, 15.386], [2.728, 9.209, 13.735], [9.516, 7.877, 15.852], [8.09, 0.961, 17.74], [9.255, 4.332, 14.326], [10.021, 2.896, 18.841], [0.548, 8.061, 19.878], [6.392, 7.953, 19.203], [0.365, 3.149, 13.426], [1.637, 2.411, 19.55], [1.401, 4.647, 11.362], [1.374, 0.365, 16.141], [2.661, 3.674, 15.367], [3.232, 0.838, 19.74], [6.458, 3.359, 15.7], [5.014, 2.49, 17.075]]}, "run_times": ["melt and quench of 2 cells with the learned potential PET-MAD, 64 runs (163 atoms): 1,997 to 6,034 s each on 4 vCPUs (AMD EPYC, Intel Xeon).", "r²SCAN relaxation, 128 runs (163 atoms): 150 to 2,032 s each on 16 vCPUs (AMD EPYC, Intel Xeon).", "HSE06 single point, 4 runs (163 atoms): 460 to 1,134 s each on 16 vCPUs (AMD EPYC, Intel Xeon)."]}